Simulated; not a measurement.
{"formula": "La3Pt13B2", "space_group": "P6/mmm", "property": "optical response and colour of a metal", "method": {"name": "r²SCAN", "program": "dft", "known_error": "In our tests on 21 metals, its reflectance near 633 nm missed the measured one by 4 percentage points in the median, but by 19 to 28 in copper, TiN and AuAl₂, and in an earlier test by 38 in VN."}, "notes": ["The spectrum is that of independent particles, without local fields or spin–orbit coupling. The free electrons' damping isn't calculated, but taken as 0.1 eV. The transitions between bands are smeared by 0.1 eV, and their lifetimes, which would smooth peaks and dips, are left out.", "A reflectance is a flat surface's at normal incidence, and the colour is that of its mirror reflection in daylight. They and ε are means over polarisations. The film is free-standing and has that mean ε, and the sunlight is AM1.5G. The sphere is far smaller than the wavelength, and a value for a range is a mean over photon energy.", "r²SCAN misplaces the f levels of La, so the transitions from or to them are unreliable.", "The lowest plasmon is taken as the first energy at which ε₁ rises through zero with an ε₂ under 2, or under 5 if that zero is sharp. The strongest peak of energy loss can lie far higher. Over 8 eV ε₁ often grazes zero, so the plasmon can be many eV wide, and another zero could have counted. Its energy hasn't been tested against measurement."], "structure": {"cell": {"a": 5.474, "c": 12.076}, "sites": [["La", "1a", 0, 0, 0], ["La", "2e", 0, 0, 0.3298], ["Pt", "3g", 0.5, 0, 0.5], ["Pt", "4h", "1/3", "2/3", 0.3169], ["Pt", "6i", 0.5, 0, 0.1274], ["B", "2c", "1/3", "2/3", 0]], "relaxed_in": "r²SCAN", "starting_structure": "a guess, made by putting other elements into another crystal's structure, and relaxing or resizing it with learned potentials"}, "values": {"unscreened_plasma_energy_of_free_electrons_eV": 3.21, "least_unscreened_plasma_energy_over_polarisations_eV": 2.77, "polarisation_of_plasmon_and_onset": "along c", "lowest_plasmon_eV": 12.11, "interband_onset_eV": null, "reflectance_percent": {"450 nm": 56, "550 nm": 60, "633 nm": 61, "650 nm": 62}, "permittivity_at_633_nm": {"ε1": -3.5, "ε2": 24}, "interband_ε2": {"0.5 eV": 72, "0.75 eV": 57, "1 eV": 43, "1.25 eV": 43, "1.5 eV": 33, "2 eV": 23, "3 eV": 15, "5 eV": 7.4}, "plasmonic_quality_−ε1/ε2_at_633_nm": 0.15, "colour_CIELAB": {"L*": 82, "a*": 0, "b*": 4, "C*": 4}, "sunlight_absorbed_by_an_opaque_piece_percent": 38, "daylight_through_a_10_nm_film_percent": 21, "width_of_hyperbolic_range_eV": 0.0, "absorption_of_a_small_sphere_in_water_um2_per_um3": {"400 to 700 nm": 14, "700 to 1350 nm": 3.5}, "mean_interband_ε2_from_800_to_2500_nm": 48}, "ground_state": {"method": "r²SCAN", "program": "dft", "energy_above_hull_meV_per_atom": 19, "magnetic_order": "none"}, "notes_on_the_results": {"notes": ["The free electrons' plasma energy is 3.21 eV (2.8 across c and 3.9 along c). The plasmon is given for light polarised along c, where the crystal conducts best. That polarisation's ε₁ first rises through zero at 5.84 eV, but with an ε₂ of 4.8 that is too damped to count as a plasmon. With such a loss a zero counts only if its width is under a fifth of its energy, and this one's width is 3.81 eV. The lowest zero that is sharp, or has little loss, is the plasmon at 12.11 eV.", "For light polarised along c, the ε₂ of the transitions between bands is already over 1 at 0.3 eV, the lowest energy that is looked at, so no onset is given. A clear window, in which it stays under 1 just above the plasmon, is looked for only where the plasmon lies under 5 eV.", "At 633 nm, by axis, ε is 2.6 + 26i across c and −16 + 20i along c. Depending on the polarisation, it reflects 56% across c and 72% along c, a contrast of 15 points by the unrounded values.", "The absorption of a small sphere of it in water has no strong, clear peak between 0.5 and 5 eV, but rises to 66 μm² per μm³ by 5 eV. The sphere's plasmon needs ε₁ near −3.5 and a small ε₂.", "From 0.56 eV to 2.25 eV, ε₁ is negative for one polarisation and positive for another, and that is the widest of several such stretches. But to count as hyperbolic it has to be larger in size than ε₂ in both, and no such range is 0.05 eV wide. Within that stretch it comes nearest at 1.16 eV, where ε is 16 + 36i across c and −29 + 66i along c."]}, "run_times": {"this_property": ["r²SCAN single point with independent-particle optics (18 atoms, 256 k-points, 333 bands, k·p interpolation between the k-points): 5.0 min on 4 vCPUs (AMD EPYC)."]}}